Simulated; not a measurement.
{"formula": "Cs2CuCl4", "space_group": "Pnma", "property": "relaxed structure and ground state", "method": {"name": "PBE", "program": "dft", "in_general": "The crystal is relaxed with density functional theory in a plane-wave PAW code, using PBE, a GGA functional, with spin. DFT starts from a learned potential's guess (PET-MAD or PET-OMat) where that lies near the starting structure, and from the starting structure too where the guess goes far. A few collinear magnetic orders are tried wherever a moment survives, and the relaxation keeps the starting symmetry unless such an order lowers it. All this is at 0 K, for perfectly ordered crystals, without zero-point energy, spin–orbit coupling, a Hubbard U or long-range dispersion forces."}, "values": {"volume_Å3_per_atom": 35.19, "density_g_per_cm3": 3.18, "formation_energy_eV_per_atom": -1.431, "band_gap_eV": 0.61, "least_direct_gap_eV": 0.62, "magnetic_order": "antiferromagnetic", "net_spin_moment_μB_per_formula_unit": 0.0, "largest_atomic_spin_moment_μB": 0.51}, "structure": {"cell": {"a": 10.077, "b": 7.806, "c": 12.525}, "sites": [["Cs", "4c", 0.0133, 0.25, 0.1742], ["Cs", "4c", 0.1347, 0.25, 0.5994], ["Cu", "4c", 0.2294, 0.25, 0.9156], ["Cl", "4c", 0.0096, 0.25, 0.8751], ["Cl", "4c", 0.3466, 0.25, 0.071], ["Cl", "8d", 0.2176, 0.015, 0.3596]], "relaxed_in": "PBE", "starting_structure": "a measured one from the Crystallography Open Database", "before_relaxation": {"space_group": "Pnma", "cell": {"a": 9.76, "b": 7.609, "c": 12.397}, "sites": [["Cs", "4c", 0.0056, 0.25, 0.1748], ["Cs", "4c", 0.134, 0.25, 0.6032], ["Cu", "4c", 0.2305, 0.25, 0.9181], ["Cl", "4c", 0.0054, 0.25, 0.8812], ["Cl", "4c", 0.343, 0.25, 0.0751], ["Cl", "8d", 0.2063, 0.0112, 0.3556]]}}, "measured": ["Measured at an unlisted temperature: a = 9.760 Å, b = 7.609 Å and c = 12.397 Å (McGinnety, Journal of the American Chemical Society 94, 8406, 1972; COD 4124510). The relaxed volume is 7.0% larger. In the measured cell, the relaxed fractional coordinates put every atom within 0.13 Å of its measured place."], "notes_on_the_results": {"notes": ["Relaxed Cs₂CuCl₄: space group Pnma, 28 atoms in the primitive cell, 35.19 Å³ per atom, 3.18 g/cm³", "Neighbours: Cs1 has 9 Cl at 3.52 to 3.96 Å and 1 Cu at 3.90 Å. Cs2 has 11 Cl at 3.60 to 4.14 Å and 2 Cu at 4.07 and 4.09 Å. Cu has 4 Cl (2 at 2.25, 1 at 2.27 and 1 at 2.28 Å) [CuCl₄, with angles of 98, 99 and 134°]. Cl1 has 1 Cu at 2.27 Å and 5 Cs at 3.68 to 3.96 Å. Cl2 has 1 Cu at 2.28 Å and 5 Cs (2 at 3.60, 1 at 3.61 and 2 at 3.92 Å). Cl3 has 1 Cu at 2.25 Å and 5 Cs (3 at 3.52 to 3.62 and 2 at 4.14 Å).", "DFT ends in this structure both from the starting structure and from a learned potential's guess.", "Formation energy: −1.431 eV per atom, from bcc Cs (space group Im-3m), fcc Cu (space group Fm-3m) and Cl₂ molecules.", "Magnetism: antiferromagnetic, with no net moment. Spins are opposed in half of the Cu–Cu pairs at 6.41 Å and in all at 6.53 Å. The spins form (210) layers 1.8 to 2.5 Å apart, two up and two down. The moments within atomic spheres, whose radii are about 0.4 of each atom's shortest bond and so grow with it, are Cu ±0.51, Cl1 ±0.08, Cl2 ±0.08, Cl3 ±0.08 μB. With these spins parallel, the net moment is 1.00 μB per formula unit, which counts the spin outside the spheres too.", "This is the lowest state found from ten collinear starts. On the structure relaxed from parallel spins, rougher runs with fewer k-points give the states these energies in meV per Cu, by the share of Cu–Cu pairs that are opposed: this order (half at 6.41 Å and all at 6.53 Å), −1.8; half at 6.41 Å and half at 6.53 Å, −1.7; half at 6.41 Å and none at 6.53 Å, −1.7; all at 6.41 Å and none at 6.53 Å, −0.7; parallel, 0. With the full k-points, and relaxed only where that promised a gain, this state lies 1.7 meV per Cu below parallel spins. Relaxing this order promised next to no gain, so its structure is the one to which the parallel start relaxed. The list leaves out further states, from −0.6 up.", "Band gap (PBE): 0.61 eV, indirect. The least direct gap is 0.62 eV. That is in the zone of the magnetic cell, which is twice as large as the crystal's primitive cell and folds its bands."]}, "run_times": {"this_calculation": ["The learned potential PET-MAD, first guess at the structure, which DFT may not use (28 atoms): 10 s on 4 vCPUs (AMD EPYC).", "PBE single point, 7 runs (28 atoms): from 18 s (18 k-points, light settings) to 45 s (18 k-points, spin-polarised, light settings) on 4 vCPUs (AMD EPYC), summing to 4.0 min.", "PBE single point, 8 runs (spin-polarised): from 8 s (28 atoms, 18 k-points, light settings) to 61 s (28 atoms, 64 k-points) on 16 vCPUs, summing to 3.2 min.", "PBE relaxation, 7 runs (spin-polarised): from 13 s (28 atoms, 24 k-points, 2 steps) to 51 s (56 atoms, 24 k-points, 2 steps) on 16 vCPUs (AMD EPYC), summing to 3.3 min.", "PBE single point with band energies, 2 runs (56 atoms, 24 k-points, spin-polarised): 2.7 min (bands at 59 k-points) and 3.9 min (bands at 32 k-points) on 16 vCPUs.", "Together these used 3.8 vCPU-hours."]}}